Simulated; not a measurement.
{"fragment": "CH3O", "formula": "CH3O", "face": "Pt(111)", "about": "Part of a network of reactions for the thermal atomic layer deposition of Pt on itself. The slab was cut from the crystal at rev-vdW-DF2's lattice (a = 3.954 Å), and is 6.8 Å thick, with its lowest 50% of atoms held. In rev-vdW-DF2's tests of this slab with Cl, CO and an adatom, a finer k-mesh than the energies' moved an energy of adsorption by up to 0.02 eV (1.5%), a wider cell (where the site was the same) by 0.03 eV (1.7%), and more held layers by 0.04 eV (2.7%), where the percentages are of those energies' mean size.", "method": "Plane-wave PAW DFT. rev-vdW-DF2 made the structures and vibrations, from starts that learned potentials proposed, and r²SCAN+rVV10, optB88-vdW and RPBE are single points on those structures. optB88-vdW is close kin to rev-vdW-DF2, so their agreement shows little, and RPBE has no dispersion, so it binds large fragments too weakly. A star marks what is adsorbed. Each fragment is alone in its cell on a clean face, where a film that grows is crowded and rough. Energies are electronic, with no zero-point energy unless they say so. The slab is Pt76, with its lowest 38 atoms held, in a cell of 1.29 nm² by 25 Å, with a dipole correction. Its k-mesh is 2×2 shifted for structures and 3×3 shifted for energies, which are extrapolated from a Gaussian smearing of 0.2 eV. Each energy had a search for lower electronic states. rev-vdW-DF2's also tested for a magnet, and the other methods have spin only where it found one. Free molecules and solids were relaxed in rev-vdW-DF2 too, in cells and meshes of their own, and each method has one cutoff for them and the slab. Atoms count as bonded within 1.22 times the sum of their covalent radii plus 0.1 Å, and hollows of different stacking aren't told apart. Wavenumbers are with the slab held still, so by the reduced mass the stretch of a bond to one of its atoms is too low, by up to about half where that atom is much the lighter.", "search": "The learned potential PET-MAD relaxed 40 starts, which were made by docking it at random sites. It then tried 16 changes to the lowest. Another learned potential relaxed 96 more starts. DFT relaxed 5 of the proposed structures.", "known_errors": ["Against 9 binding energies of H, O and small molecules on Ru, Rh and Ir, derived from measurements, the mean absolute error was 0.33 eV (29% of the mean size) in rev-vdW-DF2, 0.49 (43%) in r²SCAN+rVV10, 0.33 (29%) in optB88-vdW and 0.29 (25%) in RPBE. In rev-vdW-DF2, all of them were too strong. RPBE's error is mostly that of NH₃ and two alkanes, which it binds too weakly or not at all. In rev-vdW-DF2, 7 differences between them of over 0.2 eV (0.61 on average) were 25% off, and 100% had the right sign. So rev-vdW-DF2 missed our pass mark (0.2 eV and 25%, with differences under 50% off and 85% right in sign). Trends between faces are barely tested. No measured case had a halogen, a precursor or a large ligand, or was on Mo or a compound.", "A random 75 early fragments were searched again, about three times as hard and from another seed. In rev-vdW-DF2 that found a state over 0.1 eV lower (3% of a mean formation energy) in 6 of them, by at most 0.8 eV. The larger ones among them had had about 50 to 65 starts on PET-MAD, where later ones have 112."], "first_starts_that_became_something_else_on_PET-MAD": {"HCHO* + H*": 2}, "formation_energy_eV": {"reaction": "CH4(g) + H2O(g) → CH3O* + 1.5 H2(g)", "rev-vdW-DF2": 1.56, "r²SCAN+rVV10": 1.42, "optB88-vdW": 1.52, "RPBE": 2.5, "range": "1.08 eV, 62% of their mean size (0.14 eV without RPBE)", "signs": "agree"}, "in_rev-vdW-DF2": {"bonded": "O to 3 Pt", "bonds_to_the_slab_Å": {"O5–Pt(s)": [2.19, 2.19, 2.2]}, "own_bonds_Å": {"C1–H2": 1.1, "C1–H3": 1.1, "C1–H4": 1.1, "C1–O5": 1.44}, "bader_charge_e": -0.34, "bader_charges_e": {"C1": 0.45, "H2": 0.04, "H3": 0.04, "H4": 0.04, "O5": -0.92}, "work_function_eV": {"clean": 5.95, "with_it": 5.39}, "d_band_centre_of_the_bonded_atoms_when_clean_eV": -2.18, "largest_move_of_a_slab_atom_Å": 0.16, "wavenumbers_cm-1": "86 87 178 246 311 316 943 1118 1119 1395 1421 1422 2933 3023 3023", "poses_and_their_eV_above_it_on_the_structures_mesh": [["O to 3 Pt", 0.0], ["O to 1 Pt", 0.04], ["O to 2 Pt", 0.05], ["O to 2 Pt", 0.08]], "structure_Å": "C1 0.00 0.00 2.72; H2 -1.04 -0.12 3.06; H3 0.41 0.96 3.07; H4 0.62 -0.84 3.07; O5 0.01 0.00 1.28; Pt(s) -0.69 -1.62 -0.01; Pt(s) -1.05 1.43 -0.01; Pt(s) 1.77 0.21 -0.02"}, "run_times": ["a search for a fragment's poses with the learned potential PET-MAD (81 atoms): 177 s on 16 vCPUs (AMD EPYC).", "relaxations with a learned potential, and not DFT (81 atoms): 10 s on one shared H100.", "rev-vdW-DF2 relaxation of a slab, 6 runs (76 to 81 atoms): 85 to 670 s each on 16 vCPUs (AMD EPYC, Intel Xeon).", "rev-vdW-DF2 single point on a slab, with a search for lower electronic states, 4 runs (76 to 81 atoms): 26 to 706 s each on 16 vCPUs (AMD EPYC).", "r²SCAN+rVV10 single point on a slab, with a search for lower electronic states, 2 runs (76 to 81 atoms): 201 to 1,227 s each on 16 vCPUs (AMD EPYC, Intel Xeon).", "optB88-vdW single point on a slab, with a search for lower electronic states, 2 runs (76 to 81 atoms): 106 to 179 s each on 16 vCPUs (AMD EPYC, Intel Xeon).", "RPBE single point on a slab, with a search for lower electronic states, 2 runs (76 to 81 atoms): 88 to 151 s each on 16 vCPUs (AMD EPYC, Intel Xeon).", "rev-vdW-DF2 force constants of an adsorbate by finite differences in the DFT code (81 atoms): 2,159 s on 16 vCPUs (Intel Xeon)."]}